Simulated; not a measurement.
{"formula": "Y2FeNpO8", "space_group": "Cmmm", "property": "magnetic ground state among collinear orders", "method": {"name": "r²SCAN+U (U = 2.5 eV on Fe)", "program": "dft", "known_error": "On oxides and halides with a U in our tests, it told rightly whether a magnet has a net moment or is an antiferromagnet in 158 of 184, missed measured ordered moments by 0.3 μB on average, and gave an order to 10 of 11 that really have none."}, "notes": ["The moments are spins alone, and a site's is that within a sphere whose radius is about 0.4 of its atom's shortest bond.", "A label such as O1 counts that element's sites, in the structure's order.", "The values with spin–orbit coupling rest on a further run, with no atom moved and the spins started along c. All the others leave it out.", "In our tests on oxides, the gap in r²SCAN with a U missed measured ones by 0.5 eV on average, and was about as often too wide as too narrow.", "With spin–orbit coupling a gap in r²SCAN+U is usually too narrow, so it needn't be nearer the real one than the gap without."], "caution": "Some of these results are doubtful; see the notes after them.", "values": {"magnetic_order": "antiferromagnetic", "kind_of_order_is_decided_in_this_method": true, "net_moment_μB_per_formula_unit": 0.0, "site_moments_μB": {"Fe": [3.88, -3.88], "Np": [0.05, -0.05], "O1": [0.13, -0.13], "O3": [0.06, -0.06]}, "with_spin_orbit": {"sizes_of_spin_moments_μB": {"Fe": 3.88}}, "without_it_on_the_same_k_points": {"sizes_of_spin_moments_μB": {"Fe": 3.88}}, "list_of_orders": [{"order": "the ground state's order (spins opposed in half of the Fe–Fe pairs at 4.92 Å, all at 6.77 Å and none at 6.79 Å)", "energy_meV_per_magnetic_atom": -1.9}, {"order": "spins opposed in all of the Fe–Fe pairs at 4.92 Å, none at 6.77 Å and none at 6.79 Å", "energy_meV_per_magnetic_atom": -0.7}, {"order": "parallel spins", "energy_meV_per_magnetic_atom": 0}, {"order": "spins opposed in half of the Fe–Fe pairs at 4.92 Å, all at 6.77 Å and all at 6.79 Å", "energy_meV_per_magnetic_atom": 0.8}]}, "structure": {"cell": {"a": 6.771, "b": 7.146, "c": 6.788}, "sites": [["Y", "4k", 0, 0, 0.2368], ["Fe", "2b", 0.5, 0, 0], ["Np", "2c", 0.5, 0, 0.5], ["O", "4g", 0.2202, 0, 0], ["O", "4h", 0.2071, 0, 0.5], ["O", "8n", 0, 0.3202, 0.2675]], "relaxed_in": "r²SCAN+U (U = 2.5 eV on Fe)", "starting_structure": "a calculated one from the Alexandria database"}, "ground_state": {"method": "r²SCAN+U", "program": "dft", "energy_above_hull_meV_per_atom": 123}, "notes_on_the_results": {"notes": ["By their coarse meshes of k-points, the list's energies can be several meV off.", "Spins are opposed in half of the Fe–Fe pairs at 4.92 Å and in all at 6.77 Å. The spins form alternating (110) layers, 4.9 Å apart.", "This is the lowest state found from seven collinear starts. The list's distances and energies, per Fe, are from rougher runs with fewer k-points, on the structure relaxed from parallel spins. With the full k-points, and relaxed only where that promised a gain, this state lies 1.9 meV per Fe below parallel spins. Relaxing this order promised next to no gain, so its structure is the one to which the parallel start relaxed. The list leaves out further states, from +2.4 up."]}}